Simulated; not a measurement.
{"formula": "MgRuSi", "space_group": "Fmmm", "property": "orbital make-up of the electronic states", "method": {"name": "r²SCAN, with Löwdin's projections of the states", "program": "our DFT code", "known_error": "In our tests on 61 crystals, our DFT code and VASP agreed within 0.05 eV on a centre and 1 point on a share nine times in ten, but another choice of orbitals often changes a share by 10 to 60% of itself, and typically moves a centre by 0.1 eV, or by 0.3 for an early metal's d and 0.7 for a metal's p."}, "notes": ["Our DFT code projects the states on free atoms' orbitals, made orthogonal by Löwdin's method, and our own script averages over energy, so counts and shares are approximate.", "A shell's centre is the mean energy of the middle 80% of its filled states, over all its element's atoms, and its marks are the means around their 10% and 90% points. Its count includes its share of the bonds, so a formally empty shell has one too.", "Energies are from the Fermi level, and states are counted down to −12 eV, or −17 for Si 3p. A shell may have gaps between its marks, so its centre is a mean and needn't be a level. Weight in a distant band can pull a mark far out, and the centre too.", "Densities of states are of both spins, and are converged to about 5%, except beside narrow peaks and in dips. Those at the Fermi level are averaged over about 0.1 eV, so beside a steep edge they take in its tail.", "The rest of the states lies in shells that aren't named, such as most elements' outer s, or in no orbital, as between the atoms. Most metals' empty p shells aren't projected on, so their neighbours' counts and shares take in part of that weight."], "caution": "The crystal's structure or ground state is in some doubt; see the notes after the results.", "values": {"filled_shells": {"Ru 4d": {"electrons_per_atom": 7.8, "centre_eV": -2.95, "lower_mark_eV": -5.5, "upper_mark_eV": -1.2}, "Si 3p": {"electrons_per_atom": 2.9, "centre_eV": -4.46, "lower_mark_eV": -7.2, "upper_mark_eV": -2.1}}, "states_at_the_fermi_level_per_eV_per_atom": 0.089, "mean_states_per_eV_per_atom_in_ranges_from_the_fermi_level": {"−1.5 to 0 eV": 0.42, "−0.3 to 0 eV": 0.13, "0 to 0.3 eV": 0.15, "0 to 1.5 eV": 0.39}, "shares_at_the_fermi_level_percent": {"Ru 4d": 42, "Si 3p": 32, "the rest": 26}, "states_at_the_fermi_level_per_eV_per_atom_of_its_element": {"Ru 4d": 0.11, "Si 3p": 0.086}}, "structure": {"cell": {"a": 5.926, "b": 7.312, "c": 9.264}, "sites": [["Mg", "8f", 0.25, 0.25, 0.25], ["Ru", "8h", 0, 0.2121, 0], ["Si", "8g", 0.3018, 0, 0]], "relaxed_in": "r²SCAN", "starting_structure": "a calculated one from the Alexandria database"}, "ground_state": {"method": "r²SCAN", "program": "our DFT code", "energy_above_hull_meV_per_atom": 51, "magnetic_order": "none"}, "notes_on_the_results": {"notes": ["Within 1.5 eV of the Fermi level the density of states, per eV and atom and averaged over about 0.1 eV, is highest (0.93) at −1.35 eV. Within 1.5 eV of the Fermi level it is lowest (0.074) at −0.05 eV.", "The remaining notes are on the crystal's structure and ground state.", "The crystal lies 51 meV per atom above another structure of this formula, one from OQMD in space group Pnma."]}, "run_times": {"this_property": ["Our DFT code, r²SCAN single point with density of states (6 atoms, 9×9×9 k-mesh, 16×16×16 k-mesh for the density of states): 13 s on 16 vCPUs (Intel Xeon)."]}}